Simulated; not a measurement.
{"formula": "CsVSbI6", "space_group": "P312", "property": "magnetic ordering temperature, exchange couplings and magnons", "method": {"name": "r²SCAN+U+rVV10 (U = 1 eV on V) fit to collinear orders' energies, with a classical Monte Carlo", "program": "The DFT code and UppASD 6.0.2", "known_error": "On oxides and fluorides with a U it was mostly too low, and came within a quarter of the measured ordering temperature for 7 of 9 in our first test but only 1 of 11 in a second, where it gave 0.1 to 2 times the measured one, and it was far too high for a ferromagnetic iodide."}, "notes": ["These values belong to the calculated collinear order, which may well not be the real one, and another order would have others.", "The couplings are from the energies of collinear orders, with the relaxed crystal held. 10 runs were made, in cells of up to 36 atoms. The k-meshes have 9 to 12 points.", "The model leaves out anisotropy, which can hold a collinear order against a small gain.", "The Curie–Weiss temperature is much rougher than an ordering temperature, and can have the wrong sign where couplings compete.", "A coupling's neighbours are the number of such pairs that an atom of its first site has, on average.", "With the same couplings, quantum spins S would have mean-field and Curie–Weiss temperatures (S + 1)/S times as large as these classical ones.", "With a U the couplings and magnons may still be too strong. Classical spins order too low, which can hide that in the temperature.", "The values leave out spin–orbit coupling.", "The remaining notes are on the crystal's structure and ground state.", "In our tests on five chlorides and bromides, the gap in r²SCAN with a U was up to 1.5 eV too narrow.", "With spin–orbit coupling a gap in r²SCAN+U+rVV10 is usually too narrow, so it needn't be nearer the real one than the gap without.", "r²SCAN+U+rVV10 can choose the wrong magnetic order, or give one to a crystal that really has none."], "caution": "Some of these results are doubtful; see the notes after them.", "structure": {"cell": {"a": 7.522, "c": 8.62}, "sites": [["Cs", "1a", 0, 0, 0], ["V", "1d", "1/3", "2/3", 0.5], ["Sb", "1f", "2/3", "1/3", 0.5], ["I", "6l", 0.0162, 0.369, 0.6962]], "relaxed_in": "r²SCAN+U+rVV10 (U = 1 eV on V)", "starting_structure": "a calculated one from the Alexandria database"}, "values": {"neel_temperature_K": null, "mean_field_temperature_K": null, "curie_weiss_temperature_K": -2.8, "model_keeps_the_order": false, "magnon_bandwidth_meV": null, "mean_spins_with_what_they_induce_μB": {"V": 3.0}, "chief_couplings": [{"pair": "V–V", "distance_Å": 7.52, "neighbours": 6, "spins": "67% opposed", "J_meV": -0.12}, {"pair": "V–V", "distance_Å": 8.62, "neighbours": 2, "spins": "opposed", "J_meV": -0.01}]}, "ground_state": {"method": "r²SCAN+U+rVV10", "program": "dft", "energy_above_hull_meV_per_atom": 72, "magnetic_order": "antiferromagnetic", "kind_of_order_is_decided_in_this_method": false}, "notes_on_the_results": {"notes": ["They are fitted to E = −Σ J e·e over pairs of unit vectors, so a positive J favours parallel spins. There are 2 couplings, out to 8.6 Å, which take in those of longer bonds. The fit misses the energies by 0.00 meV per spin, where those energies span 0.49 meV per spin.", "All of one atom's couplings add up to: V +0.25 meV. In such a sum each counts as positive where it favours this order. In the model, parallel spins lie 0.49 meV per spin above this order, with the structure held.", "Cooled in UppASD, the model ends in a spiral or canted state, 0.06 meV per spin below this order. That gain is 32.1% of the cooled state's energy. In that state the V–V pairs at 7.52 Å that are parallel in this order have a mean cosine of −0.50, and the V–V pairs at 7.52 Å that are opposed in this order have a mean cosine of −0.50.", "In a classical Monte Carlo (UppASD) the cooled state orders at 0.59 K, against 1.4 K in mean field. Since that state isn't the collinear order that was calculated, neither of its temperatures is given as a value.", "The remaining notes are on the crystal's structure and ground state.", "The magnetic order is undecided, since the lowest states are too close to rank with confidence. The spins lie 7.5 Å or more apart and hardly couple, so they would be paramagnetic at all but the lowest temperatures.", "The gap depends on the order: in r²SCAN+U+rVV10 and on the same k-points, another state, with a net moment of 3.0 μB per formula unit, has a gap that is 0.14 eV narrower.", "The ground state's band edges weren't searched for again with spin–orbit coupling, so its gap with that may be too wide."]}, "run_times": {"this_property": ["r²SCAN+U+rVV10 single point, 8 runs (spin-polarised): from 9 s (18 atoms, 12 k-points) to 21 s (36 atoms, 9 k-points) on 16 vCPUs, summing to 2.0 min.", "r²SCAN+U+rVV10 single point, 2 runs (18 atoms, 12 k-points, spin-polarised): 17 to 18 s each on 4 vCPUs (AMD EPYC).", "UppASD, classical Heisenberg Monte Carlo temperature scan with the model's ground state (2 spins and 8 couplings per cell, supercells of some thousands of spins): 24 s on 16 vCPUs (AMD EPYC).", "Together these used 41 vCPU-minutes."]}}